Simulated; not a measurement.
{"formula": "CaCeReH6", "space_group": "F-43m", "property": "refractive index and optical absorption", "method": {"name": "r²SCAN by independent particles, moved to HSE06's gap, without excitons, local fields, phonons or spin–orbit coupling", "program": "dft", "known_error": "We have no test on magnets, and in our tests on 54 other crystals with direct gaps over 1.2 eV, it missed the refractive index measured below the gap by 3% on average."}, "notes": ["Spin–orbit coupling, which is left out, splits a partly filled f shell, and may change the gap and this spectrum markedly.", "The onsets share the error of HSE06's gap. We have no test on such magnets, and in our tests on 44 magnetic insulators of 3d metals HSE06 missed the measured gap by 0.7 eV on average.", "Coordinates of k are in the reciprocal axes of the conventional cell.", "The remaining notes are on the crystal's structure and ground state.", "r²SCAN leaves the 4f electron of trivalent Ce at the Fermi level, which can make an insulator a metal. A partly filled 4f shell has several states in r²SCAN, and a calculation can end in one that is up to 0.1 eV per atom above the lowest.", "r²SCAN can choose the wrong magnetic order, or give one to a crystal that really has none."], "caution": "Some of these results are doubtful; see the notes after them.", "values": {"refractive_index_at_long_wavelengths": 2.34, "electronic_permittivity": 5.48, "refractive_index_at_589_nm": 2.46, "abbe_number": 11, "onset_of_direct_absorption_at_1_per_μm_eV": 2.9, "onset_above_band_gap_eV": 0.26, "onset_of_direct_absorption_at_10_per_μm_eV": 2.9, "direct_absorption_at_589_nm_per_μm": 0, "efficiency_of_an_ideal_solar_cell_0.5_μm_thick_by_direct_absorption_percent": 3.4}, "structure": {"cell": {"a": 7.355}, "sites": [["Ca", "4a", 0, 0, 0], ["Ce", "4b", 0.5, 0.5, 0.5], ["Re", "4c", 0.25, 0.25, 0.25], ["H", "24g", 0.0088, 0.25, 0.25]], "relaxed_in": "r²SCAN", "starting_structure": "a calculated one, made by putting other elements into a structure from the Materials Project or the Crystallography Open Database and relaxing it with the learned potential PET-OMat"}, "ground_state": {"method": "r²SCAN", "program": "dft", "energy_above_hull_meV_per_atom": 0, "magnetic_order": "ferromagnetic", "kind_of_order_is_decided_in_this_method": false}, "notes_on_the_results": {"notes": ["Every transition is moved up by 2.04 eV, which makes the least direct gap 2.90 eV, as in HSE06. The band gap in HSE06 is 2.64 eV, and without phonons nothing is absorbed between the two.", "The transition across r²SCAN's least direct gap, at a point near k = (0.58, 0.58, 0), is weak: its Kane energy 2|p|²/m is 0.03 eV, as a mean over polarisations. That is summed over the 2 transitions within about 0.03 eV of the lowest. The first transition at that point whose mean Kane energy is 1 eV or more lies 2.99 eV higher. But absorption is strong just above that gap, so the transition across the least direct gap doesn't describe the edge.", "Up to 10 eV, the mean ε₂, smoothed by 0.1 eV, has peaks of 2.6 at 4.1 eV, 6.2 at 4.9 eV, 5.6 at 7.0 eV and 8.3 at 8.6 eV.", "Sunlight (AM1.5G) offers 4.6 mA/cm² above the band gap of 2.64 eV, of which a film 500 nm thick on a mirror, with no reflection at its front, absorbs 1.6 by direct transitions. With only the radiative loss of a perfect absorber with that gap, a film's efficiency would be 3.4%. That is as uncertain as the absorption near the edge.", "The shift exceeds the gap that it corrects, so the strength of the absorption near the edge is uncertain. Where that absorption is strong, the index is uncertain too, even at long wavelengths. In a magnet one shift for all transitions is crude, and those within an ion's own shell, which colour many such crystals, are missing. If p, d or f levels of Re form a band edge, spin–orbit coupling mixes them, which can brighten a weak or forbidden transition, though not one that parity forbids. r²SCAN misplaces the f levels of Ce, so the transitions from or to them are unreliable.", "The remaining notes are on the crystal's structure and ground state.", "The magnetic order is undecided, since the lowest states are too close to rank with confidence.", "Beside the open 4f shell of trivalent Ce, the gap in r²SCAN usually opens at the 4f levels, and one of this size was typically a third of HSE06's in our tests."]}, "run_times": {"this_property": ["HSE06 single point with band energies (9 atoms, 4×4×4 k-mesh, bands at 4 k-points, spin-polarised): 28 s on 16 vCPUs (AMD EPYC).", "r²SCAN single point with independent-particle optics, 2 runs (9 atoms, 8×8×8 k-mesh, spin-polarised): 17 s (1 k-point for the optics, 34 empty bands) and 86 s (46 empty bands, k·p interpolation between the k-points) on 4 vCPUs (AMD EPYC).", "Together these used 14 vCPU-minutes."]}}